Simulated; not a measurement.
{"formula": "CsPbInCl6", "space_group": "P312", "property": "effective masses", "method": {"name": "r²SCAN+rVV10 without spin–orbit coupling or phonons, as the bare bands' conductivity masses, averaged over each edge's carriers at 300 K", "program": "The DFT code and BoltzTraP2 26.3.1", "known_error": "We have no test on bands as narrow as its holes', whose masses depend strongly on the functional, and whose real carriers often hop as small polarons, while in our tests the electrons' masses of 12 semiconductors were 8% off HSE06's."}, "notes": ["A carrier's mass is the harmonic mean over directions.", "The distance to the next band is the least at one k-point, among the states within 0.1 eV of the edge.", "A density-of-states mass gives the effective density of states at 300 K, and can lie under the conductivity mass where a band isn't parabolic.", "Spin–orbit coupling on its heavy atoms can change the masses markedly.", "Coordinates of k are in the reciprocal axes of the conventional cell.", "The remaining notes are on the crystal's structure and ground state.", "Without spin–orbit coupling, the gap in r²SCAN+rVV10 of a halide of Tl or Pb is typically about 10% too narrow."], "structure": {"cell": {"a": 7.138, "c": 7.312}, "sites": [["Cs", "1a", 0, 0, 0], ["Pb", "1d", "1/3", "2/3", 0.5], ["In", "1f", "2/3", "1/3", 0.5], ["Cl", "6l", 0.3898, 0.0374, 0.7042]], "relaxed_in": "r²SCAN+rVV10", "starting_structure": "a calculated one from the Alexandria database"}, "values": {"electron_mass_mₑ": 1.3, "electron_masses_by_direction_mₑ": {"in the ab plane": 1.4, "along c": 1.1}, "electron_density_of_states_mass_mₑ": 1.2, "effective_density_of_conduction_states_at_300_K_per_cm3": 3.2e+19, "conduction_bottom_at": "Γ", "distance_to_the_next_conduction_band_eV": 0.81, "hole_mass_mₑ": 26, "hole_masses_by_direction_mₑ": {"in the ab plane": 22, "along c": 40}, "hole_density_of_states_mass_mₑ": 17, "effective_density_of_valence_states_at_300_K_per_cm3": 1.7e+21, "valence_top_at": "near k = (0.33, 0.33, 0.36)", "distance_to_the_next_valence_band_eV": 0.71}, "ground_state": {"method": "r²SCAN+rVV10", "program": "dft", "energy_above_hull_meV_per_atom": 67, "magnetic_order": "none"}, "run_times": {"this_property": ["r²SCAN+rVV10 single point with band energies, 3 runs (9 atoms, 4×4×4 k-mesh): from 8 s (bands at 1 k-point) to 14 s (bands at 33 k-points) on 4 vCPUs (AMD EPYC), summing to 33 s.", "r²SCAN+rVV10 single point with band energies, 3 runs (9 atoms, 4×4×4 k-mesh): from 8 s (bands at 97 k-points) to 20 s (bands at 320 k-points) on 16 vCPUs, summing to 40 s.", "BoltzTraP2, band interpolation and Boltzmann transport (9 atoms, 2 bands, 117 irreducible k-points): 2 s on 4 vCPUs (Intel Xeon).", "Together these used 13 vCPU-minutes."]}}